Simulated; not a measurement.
{"fragment": "CN", "formula": "CN", "covered_by": "C*, 4 in the cell, or 3.9 a nm²", "face": "Ir(111)", "about": "Part of a network of reactions for the thermal atomic layer deposition of Ir on itself. The slab was cut from the crystal at rev-vdW-DF2's lattice (a = 3.859 Å), and is 11.1 Å thick, with its lowest 67% of atoms held. In rev-vdW-DF2's tests of this slab with Cl, CO and an adatom, a finer k-mesh than the energies' moved an energy of adsorption by up to 0.02 eV (1.0%), a wider cell (where the site was the same) by 0.05 eV (2.3%), and more held layers by 0.06 eV (2.9%), where the percentages are of those energies' mean size.", "method": "Plane-wave PAW DFT in our DFT code. rev-vdW-DF2 made the structures and vibrations, from starts that learned potentials proposed, and r²SCAN+rVV10, optB88-vdW and RPBE are single points on those structures. optB88-vdW is close kin to rev-vdW-DF2, so their agreement shows little. RPBE has no dispersion, so it binds large fragments too weakly, to the slab and to each other. A star marks what is adsorbed. Energies are electronic, with no zero-point energy unless they say so. PET-MAD ran with D3 dispersion. The slab is Ir96, with its lowest 64 atoms held, in a cell of 1.03 nm² by 27.5 Å, with a dipole correction. Its k-mesh is 2×2 shifted for structures and 3×3 shifted for energies, which are extrapolated from a Gaussian smearing of 0.2 eV. Each energy had a search for lower electronic states. rev-vdW-DF2's also tested for a magnet, and the other methods have spin only where it found one. In a bond or a structure the slab's atoms are marked (s) and the layer's (l), and z is from the slab's highest atom under the layer alone. Atoms count as bonded within 1.22 times the sum of their covalent radii plus 0.1 Å, and hollows of different stacking aren't told apart. Wavenumbers are with the slab held still, so by the reduced mass the stretch of a bond to one of its atoms is too low, by up to about half where that atom is much the lighter. The layer is held still too, so the stretch of a heavy atom's bond to one of its light atoms can be several times too low. The layer's copies are spectators, and whatever the equation names is added to them. Every structure has that same count, which stay whole on the slab but are arranged anew, and its energy is taken against the layer alone, as its own search arranged it, which needn't be the lowest way. What is added can squeeze the spectators into the rest of a small cell, which can cost more than on a wide face at this coverage. Only a metal atom that is added, bare or in a complex, may bond to spectators, and not if one of its ligands is their like. Any other bond to one counts as another species, and so as another step. Whether such a layer would form, or last at a process's temperature, isn't tested here.", "the_layer_alone_in_rev-vdW-DF2": {"copies_by_their_bonds": {"C to 3 Ir": 4}}, "known_errors": ["Against 9 binding energies of H, O and small molecules on Ru, Rh and Ir, derived from measurements, the mean absolute error was 0.33 eV (29% of the mean size) in rev-vdW-DF2, 0.49 (43%) in r²SCAN+rVV10, 0.33 (29%) in optB88-vdW and 0.29 (25%) in RPBE. In rev-vdW-DF2, all of them were too strong. RPBE's error is mostly that of NH₃ and two alkanes, which it binds too weakly or not at all. In rev-vdW-DF2, 7 differences between them of over 0.2 eV (0.61 on average) were 25% off, and 100% had the right sign. So rev-vdW-DF2 missed our pass mark (0.2 eV and 25%, with differences under 50% off and 85% right in sign). Trends between faces are barely tested. No measured case had a halogen, a precursor or a large ligand, or was on Mo or a compound.", "That check is of clean faces. Among spectators only two values were checked, water's binding among O on Ru and CO's barrier to burning among O on Rh (with 0.44 of a layer, against the measured 0.5), and the mean absolute error was 0.18 eV (20% of the mean size) in rev-vdW-DF2, 0.33 (37%) in r²SCAN+rVV10, 0.18 (21%) in optB88-vdW and 0.27 (30%) in RPBE. These are too few for a pass.", "A lower arrangement may exist. A fragment that is no step's reactant has seldom had such a start.", "Of 161 random states and tops on covered faces, a search twice as long from another seed found one lower by over 0.1 eV for 29 (18%), by 1.12 eV at most, and only a higher one for 25. It found one for 1 of the 2 that had none.", "In 14 random cases with no spin in the narrower cells, VASP's r²SCAN+rVV10 gave the saddles' heights over their two ends within 0.008 eV of this program's on average (1.0% of their mean size), and 0.04 eV at worst."], "search": "The learned potential PET-MAD relaxed 56 starts, and then 32 changes to the lowest. Some were set aside, as it bonded to a spectator (2 starts). Another learned potential relaxed the lowest again. DFT relaxed 4 of the proposed structures.", "reaction": "CH4(g) + NH3(g) → CN* + 3.5 H2(g)", "its_energy_eV": {"covered": {"rev-vdW-DF2": 2.71, "r²SCAN+rVV10": 2.95, "optB88-vdW": 2.59, "RPBE": 3.11, "range": "0.52 eV, 18% of their mean size (0.36 eV without RPBE)", "signs": "agree"}, "clean": {"rev-vdW-DF2": 2.4, "r²SCAN+rVV10": 2.53, "optB88-vdW": 2.34, "RPBE": 2.92}}, "rise_from_the_clean_face_eV": {"rev-vdW-DF2": 0.31, "r²SCAN+rVV10": 0.42, "optB88-vdW": 0.25, "RPBE": 0.18, "range": "0.24 eV, 83% of their mean size (0.17 eV without RPBE)", "signs": "agree"}, "in_rev-vdW-DF2": {"bonded": "C to 1 Ir", "bonded_on_the_clean_face": "C to 2 Ir; N to 1 Ir", "bonds_to_the_slab_Å": {"C1–Ir(s)": [1.96]}, "own_bonds_Å": {"C1–N2": 1.17}, "bader_charge_e": -0.41, "bader_charges_e": {"C1": 0.71, "N2": -1.12}, "work_function_eV": {"the_layer_alone": 5.92, "with_it": 6.84}, "wavenumbers_cm-1": "64 68 350 351 431 2099", "to_the_nearest_spectators_Å": ["C1–C(l) 3.33", "C1–C(l) 3.33", "C1–C(l) 4.23"], "structure_Å": "C1 0.00 0.00 1.99; N2 0.01 -0.01 3.16; Ir(s) -0.02 0.02 0.04; C(l) -0.06 3.19 1.04; C(l) -2.79 -1.54 1.04; C(l) 4.04 0.82 1.05"}, "run_times": ["a search for a fragment's layers with the learned potential PET-MAD (116 atoms): 1,825 s on 16 vCPUs (AMD EPYC).", "anneals by molecular dynamics, and relaxations with a learned potential, and not DFT (100 atoms): 67 s on one shared H100.", "relaxations with a learned potential, and not DFT, 2 runs (100 to 102 atoms): 1 s each on one shared H100.", "rev-vdW-DF2 relaxation of a slab in our DFT code, 8 runs (100 to 102 atoms): 61 to 246 s each on 16 vCPUs (AMD EPYC, Intel Xeon).", "rev-vdW-DF2 single point on a slab in our DFT code, with a search for lower electronic states, 3 runs (100 to 102 atoms): 84 to 1,000 s each on 16 vCPUs (AMD EPYC, Intel Xeon).", "a search for a fragment's poses with the learned potential PET-MAD (98 atoms): 152 s on 16 vCPUs (AMD EPYC).", "a search for a fragment's poses among spectators with the learned potential PET-MAD (102 atoms): 229 s on 16 vCPUs (Intel Xeon).", "r²SCAN+rVV10 single point on a slab in our DFT code, with a search for lower electronic states, 2 runs (100 to 102 atoms): 222 to 677 s each on 16 vCPUs (AMD EPYC, Intel Xeon).", "optB88-vdW single point on a slab in our DFT code, with a search for lower electronic states, 2 runs (100 to 102 atoms): 59 to 72 s each on 16 vCPUs (AMD EPYC).", "RPBE single point on a slab in our DFT code, with a search for lower electronic states, 2 runs (100 to 102 atoms): 48 to 81 s each on 16 vCPUs (AMD EPYC).", "rev-vdW-DF2 force constants of an adsorbate by finite differences in our DFT code (102 atoms): 1,006 s on 16 vCPUs (Intel Xeon)."]}